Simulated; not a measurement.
{"formula": "TlLaBr4", "space_group": "C2/c", "property": "spin–orbit splittings at the band edges", "method": {"name": "r²SCAN with spin–orbit coupling", "program": "dft", "known_error": "In our tests on 11 semiconductors with no atom heavier than tellurium, r²SCAN's split-off energies were typically 5% under the measured ones (in Carrier and Wei, arXiv:cond-mat/0403409), while its gaps are usually too narrow, and its spin splittings have had only one test against measurement (Sakano et al., arXiv:1205.3005)."}, "notes": ["The bands, and so the gap, were made self-consistent with spin–orbit coupling, with no atom moved.", "The crystal has an inversion, which with time reversal keeps every level twofold, so no band's spins are split.", "Coordinates of k are in the reciprocal axes of the conventional cell.", "The remaining notes are on the crystal's structure and ground state.", "Without spin–orbit coupling, the gap in r²SCAN+rVV10 of a halide of Tl or Pb is typically about 10% too narrow."], "values": {"r²SCAN_gap_without_the_coupling_eV": 3.81, "r²SCAN_gap_with_the_coupling_eV": 3.75, "valence_top_at": "near k = (0.54, 0.96, −0.29)", "conduction_bottom_at": "near k = (0.11, 0.06, 0.36)", "valence_spin_splitting_meV": 0, "valence_spin_splitting_coefficient_α_eV_Å": 0, "conduction_spin_splitting_meV": 0, "conduction_spin_splitting_coefficient_α_eV_Å": 0}, "structure": {"cell": {"a": 7.986, "b": 18.989, "c": 6.878, "beta": 113.22}, "sites": [["Tl", "4e", 0, 0.1891, 0.25], ["La", "4e", 0, 0.4259, 0.25], ["Br", "8f", 0.2248, 0.4524, 0.7], ["Br", "8f", 0.2483, 0.32, 0.2276]], "relaxed_in": "r²SCAN+rVV10", "starting_structure": "a calculated one from the Alexandria database"}, "ground_state": {"method": "r²SCAN+rVV10", "program": "dft", "energy_above_hull_meV_per_atom": 123, "magnetic_order": "none"}, "notes_on_the_results": {"notes": ["Without the coupling, neither edge is a threefold level that lies clear of the other bands, so no split-off energy is given."]}, "run_times": {"this_property": ["r²SCAN single point, 2 runs (12 atoms): 8 s (20 k-points) and 19 s (80 k-points) on 4 vCPUs (Intel Xeon).", "r²SCAN single point with band energies (12 atoms, 20 k-points, bands at 69 k-points): 10 s on 16 vCPUs (Intel Xeon).", "r²SCAN single point with band energies, 2 runs (12 atoms, 20 k-points): 18 s (bands at 17 k-points) and 26 s (bands at 27 k-points) on 4 vCPUs (Intel Xeon).", "r²SCAN+SOC single point with band energies (12 atoms, 20 k-points, with a search for the band edges over many further k-points): 18 s on 16 vCPUs (Intel Xeon).", "Together these used 12 vCPU-minutes."]}}